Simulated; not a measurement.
{"formula": "Ca3Au8Ge3", "space_group": "C2/m", "property": "Mössbauer parameters", "of": {"nucleus": "197Au"}, "method": {"name": "r²SCAN", "program": "dft", "known_error": "Those of linear gold(I) were 11 to 38% too small, and those of square-planar gold(III) up to 1.9 mm/s off, most of all where the measured one is near zero."}, "notes": ["Spin–orbit coupling is left out, which can move the gradients at and beside Au. In our tests it moved some heavy elements' by next to nothing, and Bi's in Bi₂Se₃ by over half.", "Where the asymmetry is near 1, the signs and Vzz's axis say little.", "The line was fitted to shifts from −1.47 to +2.45 mm/s, so one outside that range may be further off."], "caution": "The crystal's structure or ground state is in some doubt; see the notes after the results.", "structure": {"cell": {"a": 16.099, "b": 4.58, "c": 9.105, "beta": 122.29}, "sites": [["Ca", "2a", 0, 0, 0], ["Ca", "4i", 0.2942, 0, 0.28], ["Au", "4i", 0.1285, 0, 0.8402], ["Au", "4i", 0.1412, 0, 0.4208], ["Au", "4i", 0.3451, 0, 0.9683], ["Au", "4i", 0.494, 0, 0.6732], ["Ge", "2c", 0, 0, 0.5], ["Ge", "4i", 0.3321, 0, 0.6834]], "relaxed_in": "r²SCAN", "starting_structure": "a calculated one from the Alexandria database"}, "values": {"sites": {"Au1": {"isomer_shift_mm_per_s": null, "quadrupole_splitting_mm_per_s": 2.24, "Vzz_1e21_V_per_m2": 20.3, "asymmetry": 0.5, "Vzz_axis": "at 81° to its shortest bond (to Ge)"}, "Au2": {"isomer_shift_mm_per_s": null, "quadrupole_splitting_mm_per_s": -1.25, "Vzz_1e21_V_per_m2": -11.5, "asymmetry": 0.39, "Vzz_axis": "along b"}, "Au3": {"isomer_shift_mm_per_s": null, "quadrupole_splitting_mm_per_s": 1.94, "Vzz_1e21_V_per_m2": 16.1, "asymmetry": 0.94, "Vzz_axis": "at 75° to its shortest bond (to Ge)"}, "Au4": {"isomer_shift_mm_per_s": null, "quadrupole_splitting_mm_per_s": 1.42, "Vzz_1e21_V_per_m2": 12.5, "asymmetry": 0.69, "Vzz_axis": "along c"}}}, "ground_state": {"method": "r²SCAN", "program": "dft", "energy_above_hull_meV_per_atom": 36, "magnetic_order": "none"}, "notes_on_the_results": {"notes": ["The parameters are for atoms at rest. Velocities are for the γ ray of 77.3 keV. The splitting has the sign of eQVzz, for the ground level's tabulated quadrupole moment Q of +547 mb (Stone, IAEA, INDC(NDS)-0833, 2021). A site's number counts its element's sites in the structure's order.", "At Au1 the isomer shift comes out as +3.58 mm/s.", "At Au2 the isomer shift comes out as +3.21 mm/s.", "At Au3 the isomer shift comes out as +3.63 mm/s.", "At Au4 the isomer shift comes out as +1.40 mm/s.", "By Löwdin's projections in the DFT code, Au1's d orbitals hold 9.71 electrons, and dxy + dx²−y² − (dxz + dyz)/2 − dz² is −0.03, with z along the axis of Vzz; Au3's d orbitals hold 9.68 electrons, and dxy + dx²−y² − (dxz + dyz)/2 − dz² is −0.05, with z along the axis of Vzz; Au4's d orbitals hold 9.68 electrons, and dxy + dx²−y² − (dxz + dyz)/2 − dz² is −0.01, with z along the axis of Vzz. These counts move charge from anions to cations, so they compare only between sites with like neighbours, and to about 0.03 electron. A positive imbalance makes Vzz more positive, but uneven p orbitals, which aren't counted, often outweigh it.", "The isomer shift is against a source in Pt, from the density at the nucleus by a straight line that is fitted to the measured shifts of 12 sites. It misses those by nearly a fifth of their range, so the shift isn't given as a value.", "The remaining notes are on the crystal's structure and ground state.", "Another structure of this formula, one from the Materials Project in space group P2/m, lies 27 meV per atom below the crystal."]}, "run_times": {"this_property": ["r²SCAN single point with electric field gradients (14 atoms, 675 k-points): 90 s on 16 vCPUs (Intel Xeon).", "r²SCAN single point with electric field gradients on a coarser k-mesh as a check (14 atoms, 324 k-points): 2.3 min on 4 vCPUs (Intel Xeon).", "r²SCAN single point (14 atoms, 324 k-points): 42 s on 16 vCPUs (Intel Xeon).", "Together these used 44 vCPU-minutes."]}}